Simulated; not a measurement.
{"formula": "AcRuPN", "space_group": "P4/nmm", "property": "electric field gradients and quadrupole couplings", "method": {"name": "r²SCAN", "program": "dft", "known_error": "In our tests on 74 crystals, 83 quadrupole couplings of various elements lay typically 10% from the measured ones, and within 25% four times in five, though small ones can be far off."}, "notes": ["The gradients are for atoms at rest. Vzz is the tensor's principal value of largest size. A coupling is the size of eQVzz/h, for the isotope's tabulated quadrupole moment Q (Stone, IAEA, INDC(NDS)-0833, 2021).", "We haven't compared a gradient at Ac with measurement, so the known error doesn't cover it.", "The values leave out spin–orbit coupling."], "caution": "Some of these results are doubtful; see the notes after them.", "values": {"sites": {"Ac": {"Vzz_1e21_V_per_m2": -21.2, "asymmetry": 0.0}, "Ru": {"Vzz_1e21_V_per_m2": 1.56, "asymmetry": 0.0, "isotope": "101Ru", "quadrupole_coupling_size_MHz": 17.3, "highest_NQR_line_MHz": 5.19}, "P": {"Vzz_1e21_V_per_m2": 2.56, "asymmetry": 0.0}, "N": {"Vzz_1e21_V_per_m2": 1.9, "asymmetry": 0.0, "Vzz_axis": "along c (towards a neighbouring P)", "isotope": "14N", "quadrupole_coupling_size_MHz": 0.938, "highest_NQR_line_MHz": 0.703}}}, "structure": {"origin_choice": 2, "cell": {"a": 4.048, "c": 8.212}, "sites": [["Ac", "2c", 0.25, 0.25, 0.3296], ["Ru", "2a", 0.75, 0.25, 0], ["P", "2c", 0.25, 0.25, 0.8576], ["N", "2c", 0.25, 0.25, 0.6483]], "relaxed_in": "r²SCAN", "starting_structure": "a calculated one from the Alexandria database"}, "ground_state": {"method": "r²SCAN", "program": "dft", "energy_above_hull_meV_per_atom": 0, "magnetic_order": "none"}, "notes_on_the_results": {"notes": ["By Löwdin's projections, N's p orbital along the axis of Vzz holds 1.30 electrons, and the two across it 1.43 each on average. These counts move charge from anions to cations, so they compare only between sites with like neighbours, and to about 0.03 electron. In our tests an imbalance of under 0.2 electron followed the gradient poorly.", "At Ac, Ru and P, a coarser mesh of k-points may change the gradient by up to a quarter, or by 0.04 × 10²¹ V/m² where it is small."]}, "run_times": {"this_property": ["r²SCAN single point with electric field gradients (8 atoms, 2,744 k-points): 15 s on 16 vCPUs (Intel Xeon).", "r²SCAN single point with electric field gradients (8 atoms, 1,352 k-points): 48 s on 4 vCPUs (Intel Xeon).", "r²SCAN single point (8 atoms, 648 k-points): 35 s on 4 vCPUs (Intel Xeon).", "Together these used 9.5 vCPU-minutes."]}}